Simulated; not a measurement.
{"formula": "AlCrSnO6", "space_group": "P4_2nm", "property": "band gap", "method": {"name": "HSE06, without phonons or spin–orbit coupling", "program": "dft", "known_error": "In our tests on 44 magnetic insulators of 3d metals, HSE06 missed the measured gap, mostly an edge of absorption, by 0.7 eV on average, and was usually too wide."}, "notes": ["Those differ slightly, which adds to the error of any difference between the runs, and can by itself fail a check.", "The least direct gap is taken within one spin.", "HSE06 can hold up moments and open a false gap in a compound that is really a metal, as many with one d electron or a mixed valence are.", "HSE06 with spin–orbit coupling isn't set up here for magnets.", "Spin–orbit coupling, which is left out, may change this gap.", "The remaining notes are on the crystal's structure and ground state.", "r²SCAN+U can choose the wrong magnetic order, or give one to a crystal that really has none."], "caution": "The crystal's structure or ground state is in some doubt; see the notes after the results.", "values": {"band_gap_eV": 0.92, "gap_type": "indirect", "valence_top_at": "Γ", "conduction_bottom_at": "M", "least_direct_gap_eV": 1.12, "least_direct_gap_at": "Γ", "band_gap_with_spin_orbit_eV": null, "sizes_of_the_largest_moments_within_atomic_spheres_μB": {"Cr": 1.09}}, "structure": {"cell": {"a": 4.502, "c": 8.921}, "sites": [["Al", "2a", 0, 0, 0], ["Cr", "2a", 0, 0, 0.3314], ["Sn", "2a", 0, 0, 0.6656], ["O", "4c", 0.1824, 0.1824, 0.1677], ["O", "4c", 0.2032, 0.2032, 0.4877], ["O", "4c", 0.2086, 0.2086, 0.8428]], "relaxed_in": "r²SCAN+U (U = 1 eV on Cr)", "starting_structure": "a calculated one from the Alexandria database"}, "ground_state": {"method": "r²SCAN+U", "program": "dft", "energy_above_hull_meV_per_atom": 117, "band_gap_eV": 0.0, "band_gap_with_spin_orbit_eV": 0.0, "magnetic_order": "ferromagnetic", "kind_of_order_is_decided_in_this_method": false}, "notes_on_the_results": {"notes": ["Both edges belong to the majority spin.", "The structure was relaxed as a metal's, since r²SCAN+U leaves it no gap.", "The remaining notes are on the crystal's structure and ground state.", "The magnetic order is undecided, since the lowest states are too close to rank with confidence.", "The crystal comes out as a metal with its U, which suits insulators: a U favours moments, and an order of charges or orbitals that would open a gap can be missed."]}, "run_times": {"this_property": ["HSE06 single point with band energies, 2 runs (18 atoms, 72 k-points, spin-polarised): 85 s (bands at 4 k-points) and 96 s (bands at 3 k-points) on 16 vCPUs (AMD EPYC).", "PBEsol+U single point, 6 runs (18 atoms, 18 k-points, spin-polarised): 11 to 17 s each on 4 vCPUs (AMD EPYC), summing to 83 s.", "PBEsol+U search for the lowest filling of the orbitals (18 atoms, 18 k-points, spin-polarised, light settings): 77 s on 4 vCPUs (AMD EPYC).", "HSE06 single point with band energies (18 atoms, 72 k-points, bands at 4 k-points, spin-polarised): 3.6 min on 16 vCPUs (AMD EPYC).", "Together these used 1.9 vCPU-hours."]}}